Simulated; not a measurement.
{"formula": "Gd2Ni2O5", "space_group": "P4/mmm", "property": "Raman spectrum", "method": {"name": "harmonic modes at Γ, from force constants by displacements in r²SCAN+U", "program": "The DFT code, with our own scripts for the modes and their symmetries", "known_error": "In our tests on 11 magnets with a gap, ten of them with a U, half of 62 measured Raman lines were met within 1.2%, and nine in ten within 3.8%; none of those crystals had an imaginary mode at Γ."}, "notes": ["Only a few kinds of bond are examined in naming a mode's motion, so it may also stretch others.", "The magnetic order has less symmetry than the atoms, and the modes are averaged over its domains, so any splitting that it causes is left out.", "Scattering by magnons is left out.", "The remaining notes are on the crystal's structure and ground state.", "In our tests on oxides, the gap in r²SCAN with a U missed measured ones by 0.5 eV on average, and was about as often too wide as too narrow.", "r²SCAN+U can choose the wrong magnetic order, or give one to a crystal that really has none."], "caution": "Some of these results are doubtful; see the notes after them.", "structure": {"cell": {"a": 3.879, "c": 6.903}, "sites": [["Gd", "1a", 0, 0, 0], ["Gd", "1b", 0, 0, 0.5], ["Ni", "2h", 0.5, 0.5, 0.2757], ["O", "1c", 0.5, 0.5, 0], ["O", "4i", 0, 0.5, 0.2858]], "relaxed_in": "r²SCAN+U (U = 2.4 eV on Ni)", "starting_structure": "a calculated one from the Open Quantum Materials Database"}, "values": {"lines_allowed_by_symmetry": 6, "strongest_line_cm-1": null, "strongest_line_percent_of_area": null, "strongest_line_efficiency_1e-9_per_cm_per_sr": null, "total_efficiency_1e-9_per_cm_per_sr": null, "lines": [{"frequency_cm-1": 148, "symmetry": "Eg", "kinetic_energy_and_motion": "Ni 67%, O 33%"}, {"frequency_cm-1": 261, "symmetry": "A1g", "kinetic_energy_and_motion": "Ni 96%"}, {"frequency_cm-1": 301, "symmetry": "B1g", "kinetic_energy_and_motion": "O 100%"}, {"frequency_cm-1": 328, "symmetry": "Eg", "kinetic_energy_and_motion": "O 82%, Ni 18%"}, {"frequency_cm-1": 411, "symmetry": "A1g", "kinetic_energy_and_motion": "O 96%"}, {"frequency_cm-1": 645, "symmetry": "Eg", "kinetic_energy_and_motion": "O 86%; stretches Ni–O"}], "optical_modes_by_where_symmetry_allows_them": {"Raman": "2A1g + B1g + 3Eg", "infrared": "4A2u + 5Eu", "neither Raman nor infrared": "B2u"}}, "ground_state": {"method": "r²SCAN+U", "program": "dft", "energy_above_hull_meV_per_atom": 276, "magnetic_order": "antiferromagnetic"}, "notes_on_the_results": {"notes": ["The lines' areas aren't calculated. The DFT code gives a magnet's only in a GGA, and in PBEsol without a U this one has no gap, or almost none.", "An imaginary frequency means that in r²SCAN+U the crystal would distort along that vibration. Moving the atoms along the vibration at 156i cm⁻¹ would lower the space group to Amm2 or Pmm2, or further, depending on how its components are combined.", "An imaginary mode, Eu at 156i cm⁻¹, isn't Raman-active, and so isn't among the lines.", "Its harmonic spectrum, by frozen waves, has a mode of 231i cm⁻¹ at A, so the crystal may distort at 0 K, and all of this is for the undistorted structure."]}, "run_times": {"this_property": ["r²SCAN+U finite-difference Γ-point phonons with their ground state (18 atoms, 72 k-points, spin-polarised): 14 min on 16 vCPUs (AMD EPYC).", "PBEsol single point (18 atoms, 54 k-points, spin-polarised): 25 s on 4 vCPUs (Intel Xeon).", "Together these used 3.9 vCPU-hours."]}}